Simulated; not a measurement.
{"formula": "SrFeCoGe2", "space_group": "I-4m2", "property": "Bader charges", "method": {"name": "r²SCAN, with Bader's analysis of the density", "program": "our DFT code", "known_error": "In our tests on over 100 crystals, our DFT code's and VASP's mean charges of an element differed by 0.01 e in the median, and by about 0.3 e at most, in perchlorates, where our DFT code's match a calculation with all the electrons."}, "notes": ["A Bader charge is not an oxidation state: in a salt it's usually smaller, and in an alloy it also counts how the atoms share the space.", "Our own script averages the atoms' charges, and gives any maximum of the density on a bond between two like atoms of a non-metal or metalloid to those atoms.", "Electrons between the atoms, as in an electride, count as an atom's unless the density has a maximum there.", "The remaining notes are on the crystal's structure and ground state.", "r²SCAN puts the magnetic metals Cr, Fe and Co too low in energy beside many of their compounds, so one that has been made can seem unstable, most of all where that element is among its competing phases.", "r²SCAN can give a metal moments that are too large, or that the real one lacks, and can choose the wrong order."], "caution": "The crystal's structure or ground state is in some doubt; see the notes after the results.", "values": {"mean_charges_e": {"Sr": 1.38, "Fe": 0.17, "Co": -0.12, "Ge": -0.71}, "mean_basin_volumes_Å3": {"Sr": 17.9, "Fe": 14.5, "Co": 15.1, "Ge": 22.1}}, "structure": {"cell": {"a": 4.163, "c": 10.591}, "sites": [["Sr", "2a", 0, 0, 0], ["Fe", "2c", 0, 0.5, 0.25], ["Co", "2d", 0, 0.5, 0.75], ["Ge", "4e", 0, 0, 0.3622]], "relaxed_in": "r²SCAN", "starting_structure": "a calculated one from the Alexandria database"}, "ground_state": {"method": "r²SCAN", "program": "our DFT code", "energy_above_hull_meV_per_atom": 142, "magnetic_order": "antiferromagnetic"}, "notes_on_the_results": {"notes": ["The remaining notes are on the crystal's structure and ground state.", "In its magnetic order, a distortion strains the crystal by up to 0.7%, which is averaged out in the structure that is given."]}, "run_times": {"this_property": ["Our DFT code, r²SCAN single point with Bader charges (10 atoms, 576 k-points, spin-polarised): 1.7 min on 16 vCPUs (AMD EPYC)."]}}